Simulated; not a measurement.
{"formula": "BaFe12O19", "space_group": "P6_3/mmc", "property": "the band gap in LAK, TASK, mTASK or HLE17, semilocal stand-ins for a hybrid", "method": {"name": "a meta-GGA made for gaps, starting from the crystal as relaxed in r²SCAN+U (U = 2.5 eV on Fe)", "program": "VASP 6.6.1", "settings": {"functional": "TASK"}, "run_in": "TASK", "in_general": "Each meta-GGA is self-consistent on the ground state's structure and magnetic order, without spin–orbit coupling. Against measured gaps, our mean signed errors for s–p semiconductors and for insulators over 4.5 eV were: TASK +0.1 and −0.5 eV, mTASK +0.4 and +0.5, LAK −0.2 and −2.4, HLE17 −0.3 and −1.7, and r²SCAN −0.6 and −2.5. All were low for oxides with empty d shells, and TASK averaged −0.7 in oxides and fluorides. VASP gives the levels, and our own scripts find the band edges. Any check in GPAW calls Libxc through a wrapper of our own for LAK and HLE17, and makes some of its PAW files afresh."}, "values": {"band_gap_in_TASK_in_eV": 1.66, "excess_of_the_least_direct_gap_over_the_band_gap_in_TASK_in_eV": 0.42}, "structure": {"cell": {"a": 5.912, "c": 23.184}, "sites": [["Ba", "2c", "1/3", "2/3", 0.25], ["Fe", "2a", 0, 0, 0], ["Fe", "2b", 0, 0, 0.25], ["Fe", "4f", "1/3", "2/3", 0.5273], ["Fe", "4f", "1/3", "2/3", 0.6904], ["Fe", "12k", 0.1686, 0.3372, 0.1083], ["O", "4e", 0, 0, 0.1514], ["O", "4f", "1/3", "2/3", 0.0548], ["O", "6h", 0.818, 0.636, 0.25], ["O", "12k", 0.1566, 0.3132, 0.5521], ["O", "12k", 0.4977, -0.0046, 0.1494]], "relaxed_in": "r²SCAN+U (U = 2.5 eV on Fe)", "starting_structure": "a measured one from the Crystallography Open Database"}, "notes_on_the_results": {"notes": ["Band gap in TASK, by VASP, on the structure and in the magnetic order that r²SCAN+U gave: 1.66 eV, from the top of the valence bands at Γ in the majority spin to the bottom of the conduction bands at Γ in the other. The least direct gap within one spin is 2.08 eV, at Γ.", "Band gap in r²SCAN+U itself, by our DFT code in the ground state: 1.80 eV, from the top of the valence bands at Γ in the majority spin to the bottom of the conduction bands at Γ in the other.", "Moments within atomic spheres in TASK: Fe 3.75 to 3.99 μB (r²SCAN+U has 3.73 to 3.96), O 0.04 to 0.39 μB (r²SCAN+U has 0.03 to 0.38)."]}, "run_times": {"this_calculation": ["VASP, TASK ground state and band-edge search, including its r²SCAN start (64 atoms, 16 k-points, spin-polarised): 3.5 h on 16 vCPUs (Intel Xeon)."]}}